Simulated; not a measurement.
{"formula": "RbAuUSe3", "space_group": "Cmcm", "property": "electronic permittivity and Born charges", "method": {"name": "HSE06 perturbation theory, with the ions held, on the structure from r²SCAN+rVV10, in its magnetic order", "program": "dft", "known_error": "In our tests of HSE06 on 15 magnetic insulators, beside four in which it gave no value or didn't finish, the electronic permittivity was typically 6% from the measured one, and no crystal's mean error was much over 10%, except in two compounds of Eu, whose values were 20 and 51% too high."}, "notes": ["The indices and the reflectance, at normal incidence, hold well below the gap and above the vibrations, and the polarisability is by Clausius and Mossotti's relation. A single permittivity is a mean over directions, and the single index and the reflectance follow from the mean electronic permittivity. The principal indices are listed lowest first, and the birefringence is their spread.", "Tensors have x along a and y in the plane of a and b, and a Born tensor is that of the atom at its site's listed position, with a row for each direction of the field. An element's sites are numbered in the structure's order.", "The structure's stability wasn't tested in HSE06.", "The values leave out spin–orbit coupling.", "The remaining notes are on the crystal's structure and ground state.", "A partly filled 5f shell has several states in r²SCAN, and a calculation can end in one that is up to 0.1 eV per atom above the lowest, with another gap and another ranking of the magnetic orders.", "The ground state's moments on uranium are the spins alone, without the orbital moments that spin–orbit coupling brings. The real moments on uranium, and their order, may be quite different, or they may vanish.", "r²SCAN puts the filled 5f levels of uranium too high and the empty ones too low, so the real gap may be much wider than r²SCAN's.", "The ground state leaves out spin–orbit coupling, which may narrow its gap.", "r²SCAN+rVV10 can choose the wrong magnetic order, or give one to a crystal that really has none."], "caution": "Some of these results are doubtful; see the notes after them.", "values": {"electronic_permittivity": 6.37, "refractive_index": 2.52, "principal_refractive_indices": [2.13, 2.669, 2.727], "birefringence": 0.596, "reflectance_below_the_gap": 0.187, "electronic_polarisability_Å3_per_formula_unit": 25.7, "electronic_permittivity_tensor": [[7.12, 0, 0], [0, 4.54, 0], [0, 0, 7.43]], "born_charges_e": [{"site": "Rb", "mean": 1.42, "tensor": [[1.1, 0, 0], [0, 1.88, 0], [0, 0, 1.26]]}, {"site": "Au", "mean": 0.33, "tensor": [[0.59, 0, 0], [0, 0.34, 0], [0, 0, 0.06]]}, {"site": "U", "mean": 4.46, "tensor": [[5.72, 0, 0], [0, 1.76, 0.35], [0, 0.05, 5.89]]}, {"site": "Se1", "mean": -2.22, "tensor": [[-1.61, 0, 0], [0, -0.97, 0], [0, 0, -4.08]]}, {"site": "Se2", "mean": -1.99, "tensor": [[-2.9, 0, 0], [0, -1.51, 0.04], [0, 0.34, -1.57]]}]}, "structure": {"cell": {"a": 4.171, "b": 15.013, "c": 10.738}, "sites": [["Rb", "4c", 0, 0.2517, 0.25], ["Au", "4c", 0, 0.5442, 0.25], ["U", "4a", 0, 0, 0], ["Se", "4c", 0, 0.9336, 0.25], ["Se", "8f", 0, 0.3707, 0.5438]], "relaxed_in": "r²SCAN+rVV10", "starting_structure": "a calculated one from the Materials Project"}, "ground_state": {"method": "r²SCAN+rVV10", "program": "dft", "energy_above_hull_meV_per_atom": 0, "magnetic_order": "ferromagnetic", "kind_of_order_is_decided_in_this_method": false}, "notes_on_the_results": {"notes": ["The field's k-mesh was a little too coarse. So HSE06's response is corrected by half of the change that PBEsol+U shows from that mesh to a converged one, since HSE06's electronic permittivity changed by about that share in our tests. Uncorrected, the mean electronic permittivity is 6.24.", "Where the gap without exact exchange is narrow or closed, as it is here, HSE06's electronic permittivity can be far off.", "The remaining notes are on the crystal's structure and ground state.", "The magnetic order is undecided, since the lowest states are too close to rank with confidence.", "The magnetic order is in doubt, since the runs that ranked the orders may have filled the orbitals differently."]}, "run_times": {"this_property": ["HSE06 single point (12 atoms, 24 k-points, spin-polarised): 20 min on 16 vCPUs (AMD EPYC).", "HSE06 DFPT permittivity and Born charges with their ground state (12 atoms, 24 k-points, spin-polarised): 45 min on 32 vCPUs (AMD EPYC).", "PBEsol+U single point, 5 runs (12 atoms, spin-polarised): from 15 s (20 k-points, light settings) to 2.1 min (48 k-points) on 4 vCPUs (AMD EPYC), summing to 4.5 min.", "PBEsol+U search for the lowest filling of the orbitals, 2 runs (12 atoms, 10 k-points, spin-polarised, light settings): 16 s to 2.5 min each on 4 vCPUs (AMD EPYC).", "PBEsol+U single point with band energies, 2 runs (12 atoms, 120 k-points, spin-polarised): 28 s (bands at 34 k-points) and 34 s (bands at 52 k-points) on 16 vCPUs (AMD EPYC).", "PBEsol+U single point with band energies (12 atoms, 120 k-points, bands at 11 k-points, spin-polarised): 79 s on 4 vCPUs (AMD EPYC).", "PBEsol+U DFPT permittivity and Born charges with their ground state (12 atoms, 24 k-points, spin-polarised): 2.2 min on 16 vCPUs (AMD EPYC).", "PBEsol+U DFPT permittivity and Born charges with their ground state (12 atoms, 80 k-points, 288-point k-mesh for the field's response in a reduced basis, spin-polarised): 7.2 min on 32 vCPUs (AMD EPYC).", "Together these used 35 vCPU-hours."]}}